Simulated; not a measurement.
{"material": "P4/mmm TaRu(101) on C2/m Hf₂Te(001)", "family": "joints between two conductors", "design": {"substrate": "Hf2Te", "film": "TaRu", "fit": 1}, "method": "One abrupt interface between two stoichiometric slabs in vacuum, at 0 K, with the film strained to the substrate. Indices are on the axes of each space group's standard setting. Each crystal was relaxed beforehand in r²SCAN+rVV10 in VASP. The learned potential PET-MAD ranked its faces and endings, and with D3 chose the arrangement, and but for magnetic metals and some other magnets set the film's thinning and inner displacements and each slab's far face, which DFT holds as they are. r²SCAN+rVV10 in our DFT code (PAW, 480 eV, dipole correction) relaxed up to 6 Å on each side of the interface, and the same atoms of each slab alone, for up to three pairs of endings. The values are those of the pair with the highest work of separation less the cost of its two cuts, which is the potential's less what the bare slabs gain in DFT.", "check_against_measurements": {"summary": "The works were compared with published values for 30 pairs. The 6 pairs of solid elements, whose values rest on estimated surface energies, were 0.27 J/m² off (root mean square), but the 24 of a metal on a carbide, nitride or boride, mostly measured as liquid drops and then raised by 28% (the median by which the solid metals' calculated surface energies exceed their liquids' measured surface tensions), were 1.3 J/m² too high on average, and their differences hardly beat predicting none (1.15 against 1.26 J/m²). The work functions of 41 faces, nearly all of elements, were 0.31 eV off, and 0.11 eV too low on average. Works between other compounds, and the distance, are unchecked. About a fifth of the library was added after this comparison: most of its magnets, ordered alloys and semimetals, every crystal of over 24 atoms, and those with Pr, Nd or a noble gas.", "properties": {"work of separation": {"bar": "missed, with an error in a change of 1.18 J/m², against a bar of 0.45 and 1.44 for predicting no change", "least_change_taken_as_resolved": "1.45 J/m²"}, "contact potential": {"bar": "missed, with an error in a change of 0.41 eV, against a bar of 0.30 and 0.82 for predicting no change", "least_change_taken_as_resolved": "0.45 eV"}}}, "warnings": ["Nothing tests how far the two crystals would react in time, or whether this interface could be grown. Other faces, endings or oxygen contents can give very different values."], "substrate": {"formula": "Hf2Te", "space_group": "C2/m", "lattice_lengths_A": [15.157, 3.735, 10.036], "face": "(001)", "cells_in_the_ending": 1, "outer_planes_before_relaxing": "HfTe, Te at 0.7 Å, Hf at 2.2 Å, Hf at 2.6 Å", "on_the_relaxed_bare_face": "each element's outermost atom lies at a depth of 0.0 Å for Te and 0.3 Å for Hf", "bare_work_function_eV": 3.43}, "film": {"formula": "TaRu", "space_group": "P4/mmm", "lattice_lengths_A": [3.042, 3.042, 3.378], "face": "(101)", "cells_in_the_ending": 1, "outer_planes_before_relaxing": "TaRu, TaRu at 2.3 Å", "on_the_relaxed_bare_face": "each element's outermost atom lies at a depth of 0.0 Å for Ta and 0.2 Å for Ru", "note": "The lattice lengths are the unstrained crystal's, and the bare levels the strained film's.", "bare_work_function_eV": 4.6}, "fit": "4 cells of TaRu(101) on 2 of Hf₂Te(001), with [12-1] along [010], in 56.6 Å² and 96 atoms; the film is strained by +4.5% and −2.1% in the plane and −0.9% along its normal", "values": {"work_of_separation_J_per_m2": 2.39, "shortest_distance_across_A": 2.53, "contact_potential_eV": 1.17}, "standard_errors": {}, "definitions": {"work_of_separation_J_per_m2": "The energy to part the interface into two relaxed slabs, with the film still strained.", "shortest_distance_across_A": "The shortest distance between an atom of the substrate and one of the film.", "contact_potential_eV": "The film's work function less the substrate's, on the bare faces that join."}, "search": ["the learned potential PET-MAD, with D3's dispersion, relaxed 32 placings, and has a work of separation of 2.74 J/m² for this one", "Hf₂Te ends, before relaxing and in one cell of its face, in HfTe, Te at 0.7 Å, Hf at 2.2 Å, Hf at 2.6 Å", "TaRu ends, before relaxing and in one cell of its face, in TaRu, TaRu at 2.3 Å"], "other_endings": [], "bonding": "shortest distance across 2.53 Å (Ru–Hf, the film's atom first); contacts within 1.17 times their covalent radii and 0.7 Å of both atoms' shortest: Ru–Hf 3.5 per nm² at 2.53–3.22 Å, Ru–Te 5.3 per nm² at 2.71–3.10 Å, Ta–Hf 3.5 per nm² at 2.89–2.94 Å, Ta–Te 10.6 per nm² at 2.94–3.38 Å", "structure": {"cell_A": [[-7.469, 0.0, 0.0], [-1.867, -7.578, 0.0], [0.0, 0.0, 44.8]], "symbols": "Hf Te Te Hf Hf Hf Hf Hf Hf Te Te Hf Hf Te Te Hf Hf Hf Hf Hf Hf Te Te Hf Hf Te Te Hf Hf Hf Hf Hf Hf Te Te Hf Hf Te Te Hf Hf Hf Hf Hf Hf Te Te Hf Ta Ru Ta Ru Ta Ru Ta Ru Ta Ru Ta Ru Ta Ru Ta Ru Ta Ru Ta Ru Ta Ru Ta Ru Ta Ru Ta Ru Ta Ru Ta Ru Ta Ru Ta Ru Ta Ru Ta Ru Ta Ru Ta Ru Ta Ru Ta Ru", "substrate_atoms": 48, "positions_from_the_learned_potential_A": [[-3.74, -3.4, 7.28], [-5.6, -5.52, 6.88], [-5.6, -1.24, 7.56], [-3.73, -6.25, 9.1], [-5.6, -3.77, 9.54], [-3.73, -1.32, 9.89], [-5.6, -6.35, 11.45], [-3.73, -3.9, 11.85], [-5.6, -1.46, 12.26], [-3.73, -6.42, 13.71], [-3.73, -2.1, 14.4], [-5.6, -4.31, 14.43], [-3.73, -3.41, 16.97], [-5.6, -5.63, 17.0], [-5.6, -1.31, 17.68], [-3.73, -6.27, 19.14], [-5.6, -3.83, 19.54], [-3.73, -1.38, 19.95], [-5.59, -6.37, 21.5], [-3.76, -3.91, 21.9], [-5.61, -1.4, 22.25], [-3.72, -6.38, 23.85], [-3.69, -2.08, 24.38], [-5.68, -4.29, 24.49], [-7.47, -3.4, 7.28], [-1.87, -5.52, 6.88], [-1.87, -1.24, 7.56], [-7.47, -6.25, 9.1], [-1.87, -3.77, 9.54], [-7.47, -1.32, 9.89], [-1.87, -6.35, 11.45], [-7.47, -3.9, 11.85], [-1.87, -1.46, 12.26], [-7.47, -6.42, 13.71], [-7.47, -2.1, 14.4], [-1.87, -4.31, 14.43], [-7.47, -3.41, 16.97], [-1.87, -5.63, 17.0], [-1.87, -1.31, 17.68], [-7.47, -6.27, 19.14], [-1.87, -3.83, 19.54], [-7.47, -1.38, 19.95], [-1.88, -6.36, 21.51], [-7.44, -3.91, 21.87], [-1.87, -1.38, 22.22], [-7.46, -6.47, 23.8], [-7.54, -1.96, 24.44], [-1.78, -4.3, 24.31], [-1.13, -2.4, 37.92], [-3.68, -1.45, 37.74], [-2.53, -0.48, 35.72], [-2.3, -3.37, 35.71], [-1.29, -2.19, 33.44], [-3.86, -1.24, 33.44], [-2.73, -0.19, 31.13], [-2.53, -3.14, 31.34], [-1.88, -1.85, 29.0], [-4.44, -0.76, 28.79], [-5.17, -7.42, 26.55], [-3.05, -2.77, 26.92], [-3.47, -4.29, 37.92], [-6.01, -3.35, 37.74], [-4.87, -2.38, 35.72], [-4.63, -5.26, 35.71], [-3.62, -4.09, 33.44], [-6.19, -3.14, 33.44], [-5.07, -2.06, 31.12], [-4.86, -5.05, 31.35], [-4.2, -3.76, 29.08], [-6.74, -2.64, 28.9], [-5.57, -1.71, 26.62], [-5.4, -4.61, 27.02], [-5.8, -6.19, 37.92], [-8.35, -5.24, 37.74], [-7.2, -4.27, 35.72], [-6.97, -7.16, 35.71], [-5.96, -5.98, 33.44], [-8.52, -5.03, 33.44], [-7.37, -3.95, 31.14], [-7.2, -6.92, 31.34], [-6.57, -5.67, 29.04], [-1.64, -4.6, 28.86], [-7.87, -3.65, 26.75], [-7.76, -6.43, 26.8], [-6.27, -0.5, 37.92], [-3.21, -7.13, 37.74], [-2.07, -6.17, 35.72], [-7.43, -1.47, 35.71], [-6.42, -0.3, 33.44], [-3.39, -6.93, 33.44], [-2.24, -5.87, 31.13], [-7.69, -1.2, 31.34], [-8.87, -7.51, 28.95], [-3.98, -6.51, 28.87], [-2.9, -5.6, 26.66], [-0.74, -0.82, 26.93]], "relaxed_positions_A": [[-3.74, -3.4, 7.28], [-5.6, -5.52, 6.88], [-5.6, -1.24, 7.56], [-3.73, -6.25, 9.1], [-5.6, -3.77, 9.54], [-3.73, -1.32, 9.89], [-5.6, -6.35, 11.45], [-3.73, -3.9, 11.85], [-5.6, -1.46, 12.26], [-3.73, -6.42, 13.71], [-3.73, -2.1, 14.4], [-5.6, -4.31, 14.43], [-3.73, -3.41, 16.97], [-5.6, -5.63, 17.0], [-5.6, -1.31, 17.68], [-3.73, -6.27, 19.14], [-5.6, -3.83, 19.54], [-3.73, -1.38, 19.95], [-5.58, -6.3, 21.5], [-3.76, -3.87, 21.91], [-5.6, -1.36, 22.27], [-3.71, -6.35, 23.85], [-3.72, -2.02, 24.4], [-5.66, -4.27, 24.54], [-7.47, -3.4, 7.28], [-1.87, -5.52, 6.88], [-1.87, -1.24, 7.56], [-7.47, -6.25, 9.1], [-1.87, -3.77, 9.54], [-7.47, -1.32, 9.89], [-1.87, -6.35, 11.45], [-7.47, -3.9, 11.85], [-1.87, -1.46, 12.26], [-7.47, -6.42, 13.71], [-7.47, -2.1, 14.4], [-1.87, -4.31, 14.43], [-7.47, -3.41, 16.97], [-1.87, -5.63, 17.0], [-1.87, -1.31, 17.68], [-7.47, -6.27, 19.14], [-1.87, -3.83, 19.54], [-7.47, -1.38, 19.95], [-1.87, -6.3, 21.51], [-7.44, -3.83, 21.88], [-1.85, -1.36, 22.26], [-7.46, -6.39, 23.77], [-7.51, -1.93, 24.46], [-1.78, -4.24, 24.36], [-1.27, -2.34, 37.97], [-3.82, -1.4, 37.79], [-2.67, -0.43, 35.77], [-2.44, -3.31, 35.76], [-1.43, -2.14, 33.5], [-3.99, -1.19, 33.5], [-2.86, -0.16, 31.2], [-2.66, -3.08, 31.38], [-1.89, -1.8, 29.09], [-4.43, -0.74, 28.86], [-5.17, -7.41, 26.71], [-3.04, -2.75, 26.92], [-3.61, -4.24, 37.97], [-6.15, -3.29, 37.79], [-5.01, -2.32, 35.77], [-4.77, -5.21, 35.76], [-3.76, -4.03, 33.5], [-6.33, -3.09, 33.5], [-5.2, -2.04, 31.22], [-4.99, -4.98, 31.38], [-4.2, -3.7, 29.14], [-6.73, -2.64, 28.95], [-5.61, -1.72, 26.73], [-5.39, -4.59, 27.04], [-5.94, -6.13, 37.97], [-8.49, -5.19, 37.79], [-7.34, -4.22, 35.77], [-7.1, -7.1, 35.76], [-6.1, -5.93, 33.5], [-8.66, -4.98, 33.5], [-7.54, -3.94, 31.22], [-7.32, -6.88, 31.38], [-6.59, -5.63, 29.11], [-1.66, -4.55, 28.91], [-7.89, -3.62, 26.83], [-7.75, -6.41, 26.86], [-6.41, -0.45, 37.97], [-3.35, -7.08, 37.79], [-2.2, -6.11, 35.77], [-7.57, -1.42, 35.76], [-6.56, -0.24, 33.5], [-3.53, -6.87, 33.5], [-2.39, -5.86, 31.21], [-7.79, -1.18, 31.38], [-8.89, -7.48, 29.05], [-3.99, -6.46, 28.92], [-2.88, -5.56, 26.74], [-0.77, -0.74, 26.96]], "largest_force_eV_per_A": 0.045}, "run_times": ["structure search with the learned potential PET-MAD and D3 (96 atoms): 101 s on 16 vCPUs (AMD EPYC).", "r²SCAN+rVV10 relaxation of a slab in our DFT code, 3 runs (48 to 96 atoms): 77 to 434 s each on 16 vCPUs (Intel Xeon).", "r²SCAN+rVV10 single point of a slab in our DFT code, 3 runs (48 to 96 atoms): 77 to 455 s each on 16 vCPUs (Intel Xeon)."]}